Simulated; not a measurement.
{"formula": "CsErZnSe3", "space_group": "Cmcm", "property": "point defect", "of": {"defect": "Cs vacancy"}, "method": {"name": "HSE06 supercell at one k-point, with the atoms held where r²SCAN+rVV10 left them after a search in PBEsol, and corrected for its size", "program": "VASP 6.6.1, with our DFT code for the band gap and the permittivities, and pydefect 0.10.1 for the correction", "known_error": "This sort of defect wasn't checked systematically, but donors' levels deeper than 0.1 eV were 0.3 eV from measured ones on average, and anion vacancies' 0.5 eV; it binds localised holes less deeply than our study in r²SCAN, by up to 2 eV in the widest gaps."}, "notes": ["Charges from +1 to −1 were calculated, in a supercell of 48 atoms whose images lie 10.0 Å apart. There, at one mean-value k-point, away from Γ, VASP relaxed five defect structures with PBEsol, and then, with r²SCAN+rVV10, the best at each charge that the defect held. A relaxation stops, often at its first step in the second functional, once it is predicted to gain under 4 meV more in the first or 8 meV in the second, and that gain is counted. One that runs out of steps may have up to 50 meV left. The size correction (after Kumagai and Oba) uses a static permittivity of 6.7 to 12.3 by axis.", "The remaining notes are on the crystal's structure and ground state.", "Er is calculated as trivalent, with its 4f electrons held in the core, so their moment and levels are left out. Its PAW file is pslibrary's, regenerated with an added f projector that was set by agreement with VASP.", "The gap in r²SCAN+rVV10 is usually too narrow, but the 4f levels that are left out, above all Pr's and Tb's, can really lie inside a wide gap, and make the real one narrower still."], "caution": "Some of these results are doubtful; see the notes after them.", "values": {"host_band_gap_eV": 3.05, "stable_charges": [0, -1], "further_charges_may_be_stable": true, "transition_levels": [{"charges": "0/-1", "above_valence_band_eV": 0.07, "below_conduction_band_eV": 2.98, "kind": "shallow acceptor"}]}, "structure": {"cell": {"a": 4.092, "b": 15.799, "c": 10.8}, "sites": [["Cs", "4c", 0, 0.2587, 0.25], ["Er", "4a", 0, 0, 0], ["Zn", "4c", 0, 0.5407, 0.25], ["Se", "4c", 0, 0.946, 0.25], ["Se", "8f", 0, 0.3817, 0.5564]], "relaxed_in": "r²SCAN+rVV10", "starting_structure": "a measured one from the Crystallography Open Database"}, "ground_state": {"method": "r²SCAN+rVV10", "program": "our DFT code", "energy_above_hull_meV_per_atom": 0, "magnetic_order_without_4f_moments": "none"}, "notes_on_the_results": {"notes": ["VASP then ran HSE06 on two of the defect's structures and on the perfect cell, with the atoms held. Those are the states that were stable in r²SCAN or might become so, and the hybrid hasn't tested any other charge. The valence-band top is the perfect cell's highest level, moved by r²SCAN's step from its k-point to the true top, and the gap of 3.0 eV is HSE06's by our DFT code. The 4f electrons of Er are held in the core, so any band edge, level or trapping that they would bring is left out.", "As the Fermi level rises through the gap, the defect's charge goes from 0 to −1. (0/−1) is shallow: no deeper state of its hole was found, and a hydrogen-like model with a calculated band mass of 0.54 free-electron masses binds it by roughly 0.073 eV. No positive state was found to be stable in the gap (but no starting structure put a second hole into the first one's distortion).", "Counting from the valence-band top, the study from r²SCAN+rVV10's energies, in the same gap, has (0/−1) at 0.17 eV. That study's energy at a charge of 0 isn't plain r²SCAN's, whose self-interaction tends to spread a carrier. The trapped hole's energy is taken from its orbital, as calculated in the same structure without that carrier.", "At a charge of −1, its 8 nearest Se (at first 3.60 to 3.84 Å away) move by under 0.05 Å on average, its 2 nearest Zn (at first 4.00 Å away) move by under 0.05 Å on average, and its 2 nearest Cs (at first 4.09 Å away) move about 0.2 Å inwards.", "At a charge of 0, HSE06 leaves a force of 1.1 eV/Å, net of any in the perfect cell, on an atom of a localised state that misses being stable by 0.18 eV, so that state might gain up to some tenths of an eV by relaxing.", "A shallow level's depth isn't the hybrid's own, since the model takes its mass and permittivity from the study in r²SCAN. HSE06 often makes so wide a gap too narrow, by a few tenths of an eV or, in the widest, by over 2 eV, so levels may lie further from one edge or both than is given, and one just inside the true gap may be missed."]}, "run_times": {"this_property": ["Our DFT code, r²SCAN single point, 2 runs (12 atoms): 16 s (48 k-points) and 25 s (120 k-points) on 4 vCPUs (Intel Xeon).", "Our DFT code, r²SCAN single point with band energies (12 atoms, 48 k-points, bands at 49 k-points): 9 s on 16 vCPUs (AMD EPYC).", "Our DFT code, r²SCAN single point with band energies (12 atoms, 48 k-points, bands at 8 k-points): 17 s on 4 vCPUs (Intel Xeon).", "Our DFT code, HSE06 single point with band energies (12 atoms, 48 k-points, bands at 1 k-point): 5.4 min on 16 vCPUs (Intel Xeon).", "Our DFT code, r²SCAN single point with band energies (12 atoms, 81 k-points, bands at 4 k-points): 59 s on 4 vCPUs (Intel Xeon).", "Our DFT code, r²SCAN DFPT Γ-point phonons, permittivity and Born charges with their ground state (12 atoms, 81 k-points, 768-point k-mesh for the field's response in a reduced basis): 32 min on 16 vCPUs (Intel Xeon).", "pydefect, finite-size charge corrections, 13 runs: 2 to 4 s each on 4 vCPUs (AMD EPYC), summing to 30 s.", "Its runs, timed or not, include those on the perfect crystal, and the semilocal search for the defect's structures."]}}